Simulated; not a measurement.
{"formula": "RbBi(SCN)4", "space_group": "P2_12_12", "property": "Bader charges", "method": {"name": "r²SCAN, with Bader's analysis of the density", "program": "our DFT code", "known_error": "In our tests on over 100 crystals, our DFT code's and VASP's mean charges of an element differed by 0.01 e in the median, and by about 0.3 e at most, in perchlorates, where our DFT code's match a calculation with all the electrons."}, "notes": ["Sites are numbered by element in the order of the structure's list, and are given only where an element's atoms differ by 0.05 e or more.", "A Bader charge is not an oxidation state: in a salt it's usually smaller, and in an alloy it also counts how the atoms share the space.", "Our own script averages the atoms' charges, and gives any maximum of the density on a bond between two like atoms of a non-metal or metalloid to those atoms.", "The values leave out spin–orbit coupling.", "The remaining notes are on the crystal's structure and ground state.", "Without spin–orbit coupling, the gap in r²SCAN of a compound of Pb, Bi or Po can be far wider than the real one, as it is in PbTe and Bi₂Te₃.", "With spin–orbit coupling a gap in r²SCAN is usually too narrow, so it needn't be nearer the real one than the gap without."], "caution": "The crystal's structure or ground state is in some doubt; see the notes after the results.", "structure": {"cell": {"a": 7.886, "b": 11.153, "c": 6.583}, "sites": [["Rb", "2a", 0, 0, 0.1547], ["Bi", "2b", 0, 0.5, 0.5347], ["C", "4c", 0.0427, 0.3657, 0.9444], ["C", "4c", 0.196, 0.7562, 0.614], ["N", "4c", 0.1263, 0.4001, 0.8056], ["N", "4c", 0.2161, 0.6516, 0.598], ["S", "4c", 0.0744, 0.6796, 0.1275], ["S", "4c", 0.1645, 0.8987, 0.6387]], "relaxed_in": "r²SCAN", "starting_structure": "a measured one from the Crystallography Open Database"}, "values": {"mean_charges_e": {"Rb": 0.89, "Bi": 1.86, "C": 0.49, "N": -1.44, "S": 0.26}, "charges_of_unlike_sites_e": {"S1": 0.3, "S2": 0.22}, "mean_basin_volumes_Å3": {"Rb": 29.5, "Bi": 20.1, "C": 10.8, "N": 18.7, "S": 30.0}}, "ground_state": {"method": "r²SCAN", "program": "our DFT code", "energy_above_hull_meV_per_atom": 250, "magnetic_order": "none"}, "notes_on_the_results": {"notes": ["The remaining notes are on the crystal's structure and ground state.", "The crystal's relaxation moved far from the starting structure."]}, "run_times": {"this_property": ["Our DFT code, r²SCAN single point with Bader charges (28 atoms, 72 k-points): 26 s on 16 vCPUs (AMD EPYC)."]}}